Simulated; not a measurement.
{"formula": "Cs4Zr6BBr17", "space_group": "P-42_1m", "property": "orbital make-up of the electronic states", "method": {"name": "r²SCAN+rVV10, with Löwdin's projections of the states", "program": "our DFT code", "known_error": "In our tests on 61 crystals, our DFT code and VASP agreed within 0.05 eV on a centre and 1 point on a share nine times in ten, but another choice of orbitals often changes a share by 10 to 60% of itself, and typically moves a centre by 0.1 eV, or by 0.3 for an early metal's d and 0.7 for a metal's p."}, "notes": ["Our DFT code projects the states on free atoms' orbitals, made orthogonal by Löwdin's method, and our own script averages over energy, so counts and shares are approximate.", "A shell's centre is the mean energy of the middle 80% of its filled states, over all its element's atoms, and its marks are the means around their 10% and 90% points. Its count includes its share of the bonds, so a formally empty shell has one too.", "Energies are from the valence-band top, and states are counted down to −17 eV. A shell may have gaps between its marks, so its centre is a mean and needn't be a level. Weight in a distant band can pull a mark far out, and the centre too.", "The shares of the highest filled and the lowest empty state are means over any states that are degenerate with them. Those within 0.3 eV can differ, since a flatter band nearby can outweigh that state.", "The rest of the states lies in shells that aren't named, such as most elements' outer s, or in no orbital, as between the atoms. Most metals' empty p shells aren't projected on, so their neighbours' counts and shares take in part of that weight.", "The empty d shell of Cs isn't projected on, so the other atoms' shares take in part of that weight.", "These states are calculated without spin–orbit coupling, which would split Br 4p and Cs 5p.", "The remaining notes are on the crystal's structure and ground state.", "The gap of a halide in r²SCAN+rVV10 is typically 25 to 35% too narrow, by our tests."], "values": {"filled_shells": {"Cs 5p": {"electrons_per_atom": 6.0, "centre_eV": -8.58, "lower_mark_eV": -8.7, "upper_mark_eV": -8.5}, "Zr 4d": {"electrons_per_atom": 2.9, "centre_eV": null, "lower_mark_eV": null, "upper_mark_eV": -0.1}, "B 2p": {"electrons_per_atom": 2.6, "centre_eV": -1.97, "lower_mark_eV": -3.7, "upper_mark_eV": -1.7}, "Br 4p": {"electrons_per_atom": 5.4, "centre_eV": -3.61, "lower_mark_eV": -5.0, "upper_mark_eV": -2.1}}, "shares_within_0.3_eV_of_the_valence_band_top_percent": {"Zr 4d": 88, "Br 4p": 10, "the rest": 3}, "shares_within_0.3_eV_of_the_conduction_band_bottom_percent": {"Zr 4d": 71, "Br 4p": 21, "the rest": 7}, "shares_of_the_highest_filled_state_percent": {"Zr 4d": 85, "Br 4p": 13, "the rest": 3}, "shares_of_the_lowest_empty_state_percent": {"Zr 4d": 71, "Br 4p": 20, "the rest": 9}}, "structure": {"cell": {"a": 12.545, "c": 11.512}, "sites": [["Cs", "8f", 0.024, 0.2231, 0.1611], ["Zr", "4e", 0.0936, 0.5936, 0.5191], ["Zr", "4e", 0.0937, 0.5937, 0.8059], ["Zr", "4e", 0.3687, 0.8687, 0.3406], ["B", "2c", 0, 0.5, 0.6626], ["Br", "2a", 0, 0, 0], ["Br", "2c", 0, 0.5, 0.3296], ["Br", "2c", 0, 0.5, 0.9955], ["Br", "4e", 0.2053, 0.7053, 0.3366], ["Br", "4e", 0.2075, 0.7075, 0.9779], ["Br", "4e", 0.2128, 0.7128, 0.6634], ["Br", "8f", 0.0408, 0.2403, 0.4989], ["Br", "8f", 0.045, 0.2431, 0.8242]], "relaxed_in": "r²SCAN+rVV10", "starting_structure": "a calculated one from the Materials Project"}, "ground_state": {"method": "r²SCAN+rVV10", "program": "our DFT code", "energy_above_hull_meV_per_atom": 0, "magnetic_order": "none"}, "notes_on_the_results": {"notes": ["Part of Zr 4d lies far down, among the s bands, which pull its lower mark down to −8.1 eV, and can pull its centre too, which comes out at −2.72 eV, so neither is given as a value.", "The highest energy at which Cs 5p holds most of the states is −8.34 eV, and the next band begins 1.50 eV above that."]}, "run_times": {"this_property": ["Our DFT code, r²SCAN+rVV10 single point with density of states (56 atoms, 3×3×3 k-mesh, 5×5×5 k-mesh for the density of states): 7.2 min on 16 vCPUs (AMD EPYC)."]}}